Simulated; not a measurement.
{"title": "Electromigration barriers: the Si vacancy on LaSi2(101)", "crystal": {"formula": "LaSi2", "structure": "ThSi2 type", "space group": "I4_1/amd (141)", "r²SCAN conventional cell's edges in Å, and its angles": [4.376, 4.376, 13.696, 90.0, 90.0, 90.0]}, "face": "An ideal cut, bare and relaxed, with no search for a reconstruction or segregation. It has Si outermost. Of this plane's 6 ideal cuts it's the lowest in r²SCAN, at the exact composition. Those cuts are all between whole layers. A face with only part of its top layer wasn't among them, and can be lower.", "method": "Plane-wave PAW DFT, in a periodic slab of 192 atoms, 9.9 Å thick, with its lowest layers held, about 15 Å of vacuum and a dipole correction, at the perfect crystal's lattice at 0 K, with no spin–orbit coupling or zero-point energy. The learned potential PET-MAD proposed the starting structures, and gives none of the values. Structures and vibrations are r²SCAN's, without spin, with 0.25 eV of Gaussian smearing and k-points about 0.24 Å⁻¹ apart. Energies are single points on an interpolated mesh that is twice as fine, extrapolated from 0.15 eV of smearing to none, each with a search for lower electronic and magnetic states at 0.24 Å⁻¹. PBEsol and RPBE take those structures, scaled to their own volumes of the crystal. The smooth cutoff's middle is 360 eV in r²SCAN and 360 eV in the others. In our usual cell, of 80 sites, the defect came too near its own image, so the whole search was repeated in this wider one. Forms or routes that had seemed lower in a narrower cell were then tried in this one by DFT, where they fitted (in runs that aren't listed here). The runs below include every cell's, and our tests of size began from the usual cells. The chemical potentials come from a bulk cell of 96 sites. The vibrations of form 2, form 3, the saddle of hop 7, the saddle of hop 8, the saddle of hop 9 and the saddle of hop 11 were run separately, in 202 minutes on an H100, and aren't among its listed runs.", "lab_check": "This method missed its lab check. The main method differed from 11 measured barriers of a metal's own adatom, on faces of Al, Cu, Ir, Rh and W, by 22% on average (9 too high), and gave no value for 1 more. Our limit for passing is 20%. Vacancies, formation energies and compounds' faces are unchecked.", "our_tests": "In r²SCAN, on pure metals, larger slabs moved 47 defects' easiest barriers on average by 5% of their mean size (0.29 eV at most, and 8 by over 10%), their formation energies by 10% (0.22 eV, and 22), and 39 activation energies by 4% (0.28 eV, and 7). Denser k-points moved barriers and activation energies by under 1% on average, and δD's prefactor by up to twofold. Compounds' faces weren't tested so. A search can miss a lower form or route. ", "about": "As this defect travels it carries 1 Si atom the other way. A migration barrier is the highest saddle of the lowest route found on which the defect advances without end, over the lowest form that has the same atoms, which needn't lie on that route. How much it carries depends on its number too, so the activation energy adds its formation energy, with atoms taken from or given to the bulk. That is an effective energy at 300 °C, with the chemical potentials that the bulk's single defects set at the exact composition. δD is its number per area in equilibrium, with its vibrations' entropy, times its diffusion coefficient and an atom's volume, on a terrace with no steps or thermal expansion. Neither δD nor the activation energy is given where it forms for under 0.15 eV in this slab, since a face with so cheap a defect wouldn't stay as it was cut. Rates are from classical harmonic transition-state theory, with the forms in equilibrium with each other, and are poor for barriers under about 0.15 eV. All methods use r²SCAN's vibrations of all the free atoms, in which any mode under 0.7 THz counts as that, but for a saddle's unstable one. Diffusion is that of a walk on the listed hops. A hop with no prefactor of its own takes that of r²SCAN's limiting one, and a form with no vibrations of its own takes the entropy of r²SCAN's lowest. The walk's count of parallel paths can be threefold off. The temperatures stand for a working chip, an accelerated test and the hottest step in making its wiring, at zero pressure. The current's force isn't calculated here. Lengths are in Å, volumes in Å³, charges in e and moments in μB. Bader charges are rough, and are left out where the program found their basins unstable. In r²SCAN the Si vacancy on (101) rests at 0 K as 2 × Si vacancy and Si adatom, which is 0.03 eV lower, and its barrier counts from there.", "search": {"about": "The potential tried hops of near atoms of either element into an empty site, and of two in a chain where one alone fell back. The defect had to stay within about 5 Å across, with at most three further misplaced atoms or empty sites, and no deeper than 1.6 Å. That width left out its displaced neighbours. A second search, from another seed, went on from the first. It sought no saddle over 7 eV. r²SCAN screened the likely hops by single points, and refined the lowest routes by climbing-image elastic bands.", "on the potential": {"forms": 55, "elastic bands": 326}, "in r²SCAN": {"single points": 46, "relaxations": 14, "elastic bands": 20}}, "supercell": [[13.1292, -14.378, 0.0], [13.1292, 14.378, 0.0], [0.0, 0.0, 25.0]], "top layers of the clean face, in r²SCAN": {"Si": {"mean Bader charge": -0.51}, "La": {"mean Bader charge": 1.51}}, "forms, with energies over each method's lowest": [{"form": 1, "energy, eV": {"r²SCAN": 0.0, "PBEsol": 0.0, "RPBE": 0.0}, "in r²SCAN": {"parts": [{"part": "Si vacancy", "site's depth under the top": 0.3, "neighbours": {"Si": "1 at 2.03, 1 at 2.67, 1 at 2.72"}, "neighbours in the perfect cell": {"Si": "1 at 2.32, 2 at 2.47"}, "neighbours' mean Bader charges": {"Si": -0.45}}, {"part": "Si vacancy", "site's depth under the top": 0.0, "neighbours": {"Si": "1 at 2.76", "La": "1 at 3.01, 1 at 3.29, 1 at 3.31"}, "neighbours in the perfect cell": {"Si": "2 at 2.47", "La": "1 at 3.10, 2 at 3.19"}, "neighbours' mean Bader charges": {"Si": -0.57, "La": 1.48}}, {"part": "Si adatom", "height over the top": 0.08, "straight beneath": "La, 10.0 down", "neighbours": {"Si": "1 at 2.36, 1 at 2.44, 1 at 2.46, 1 at 3.02"}, "Bader charge": -0.26}], "the parts' distances from each other": [2.47, 2.67, 5.09], "structure": {"elements, in order": "Si48La24Si83La36", "positions": [[4.3764, 1.552, 7.1868], [4.3764, 3.7763, 7.8976], [15.3174, -9.5645, 8.229], [15.3174, -7.3402, 8.9397], [8.7528, 1.552, 7.1868], [8.7528, 3.7763, 7.8976], [6.5646, 4.8135, 8.229], [6.5646, 7.0378, 8.9397], [10.941, 8.741, 7.1868], [10.941, 10.9653, 7.8976], [21.882, -2.3755, 8.229], [21.882, -0.1512, 8.9397], [10.941, -5.637, 7.1868], [10.941, -3.4127, 7.8976], [8.7528, -2.3755, 8.229], [8.7528, -0.1512, 8.9397], [13.1292, 1.552, 7.1868], [13.1292, 3.7763, 7.8976], [10.941, 4.8135, 8.229], [10.941, 7.0378, 8.9397], [15.3174, 8.741, 7.1868], [15.3174, 10.9653, 7.8976], [13.1292, 12.0025, 8.229], [13.1292, 14.2268, 8.9397], [15.3174, -5.637, 7.1868], [15.3174, -3.4127, 7.8976], [13.1292, -2.3755, 8.229], [13.1292, -0.1512, 8.9397], [17.5056, 1.552, 7.1868], [17.5056, 3.7763, 7.8976], [15.3174, 4.8135, 8.229], [15.3174, 7.0378, 8.9397], [6.5646, -5.637, 7.1868], [6.5646, -3.4127, 7.8976], [4.3764, -2.3755, 8.229], [4.3764, -0.1512, 8.9397], [19.6938, -5.637, 7.1868], [19.6938, -3.4127, 7.8976], [17.5056, -2.3755, 8.229], [17.5056, -0.1512, 8.9397], [21.882, 1.552, 7.1868], [21.882, 3.7763, 7.8976], [19.6938, 4.8135, 8.229], [19.6938, 7.0378, 8.9397], [13.1292, -12.826, 7.1868], [13.1292, -10.6017, 7.8976], [10.941, -9.5645, 8.229], [10.941, -7.3402, 8.9397], [17.5056, -7.7863, 6.5], [2.1882, 1.9981, 9.6265], [8.7528, 6.5917, 6.5], [6.5646, 1.9981, 9.6265], [24.0701, -0.5973, 6.5], [8.7528, 9.1871, 9.6265], [10.941, -0.5973, 6.5], [8.7528, -5.1909, 9.6265], [13.1292, 6.5917, 6.5], [10.941, 1.9981, 9.6265], [2.1882, -0.5973, 6.5], [13.1292, 9.1871, 9.6265], [15.3174, -0.5973, 6.5], [13.1292, -5.1909, 9.6265], [17.5056, 6.5917, 6.5], [15.3174, 1.9981, 9.6265], [6.5646, -0.5973, 6.5], [17.5056, 9.1871, 9.6265], [19.6938, -0.5973, 6.5], [17.5056, -5.1909, 9.6265], [8.7528, -7.7863, 6.5], [19.6938, 1.9981, 9.6265], [13.1292, -7.7863, 6.5], [24.0701, 1.9981, 9.6265], [4.354, 0.3132, 11.3113], [4.3773, 2.5187, 12.0834], [15.3016, -10.9033, 12.4386], [15.3282, -8.674, 13.028], [15.3793, -8.333, 15.3889], [6.9536, 2.0225, 16.406], [8.7921, 0.2973, 11.3048], [8.8078, 2.5278, 12.018], [6.6057, 3.5414, 12.3245], [6.5987, 5.7319, 13.0147], [6.6055, 6.1248, 15.361], [9.1511, 1.2312, 16.1365], [6.5645, -0.3032, 16.4514], [10.9522, 7.5003, 11.3087], [10.9458, 9.7159, 12.0583], [21.8677, -3.6828, 12.3568], [21.8255, -1.4599, 12.9988], [21.8192, -1.0316, 15.3356], [10.9503, 8.3836, 16.095], [8.7404, 9.4441, 16.3583], [10.9406, -6.8881, 11.3116], [10.9419, -4.6758, 12.0687], [8.7522, -3.6524, 12.3748], [8.7799, -1.4303, 13.0679], [8.7152, -0.9686, 15.4536], [10.9368, -6.0001, 16.0922], [8.7474, -4.8862, 16.3632], [13.1484, 0.2858, 11.3024], [13.1536, 2.5075, 12.0361], [10.9855, 3.5331, 12.353], [10.9729, 5.7597, 13.0014], [10.9749, 6.1863, 15.3447], [13.2693, 1.1558, 16.0868], [11.2032, 2.3239, 16.432], [15.3199, 7.5192, 11.312], [15.3249, 9.7378, 12.0869], [13.1336, 10.7359, 12.367], [13.0904, 12.9573, 13.0445], [13.034, 13.4133, 15.376], [15.3165, 8.4494, 16.0544], [13.1284, 9.5177, 16.3481], [15.3194, -6.92, 11.3283], [15.3173, -4.7032, 12.0609], [13.1393, -3.6921, 12.377], [13.1571, -1.4635, 13.0075], [13.133, -1.0338, 15.3459], [15.333, -6.098, 16.0889], [13.148, -4.9582, 16.3543], [17.4981, 0.2893, 11.3031], [17.5011, 2.5149, 12.0364], [15.3307, 3.5413, 12.3558], [15.3348, 5.7761, 12.9996], [15.3361, 6.232, 15.3378], [17.4936, 1.1626, 16.0788], [15.3742, 2.3129, 16.362], [6.5607, -6.8637, 11.3124], [6.5621, -4.6442, 12.0756], [4.386, -3.6231, 12.3634], [4.3652, -1.3924, 13.0663], [4.4372, -0.672, 15.308], [6.5588, -5.9482, 16.062], [17.4941, 9.5282, 16.3484], [19.6925, -6.9019, 11.3149], [19.6844, -4.6908, 12.056], [17.498, -3.6902, 12.3698], [17.4963, -1.4627, 13.0052], [17.4939, -1.0349, 15.3423], [19.6948, -6.0498, 16.1108], [17.5002, -4.9758, 16.3718], [21.8528, 0.2909, 11.2948], [21.8414, 2.5152, 12.0298], [19.6717, 3.5426, 12.3563], [19.6753, 5.7743, 13.0078], [19.6652, 6.2168, 15.3512], [21.7234, 1.1545, 16.0833], [19.6139, 2.3068, 16.3598], [13.1273, -14.0822, 11.325], [13.0932, -11.8633, 12.0438], [10.8984, -10.8598, 12.3562], [10.901, -8.6311, 12.9998], [10.8864, -8.194, 15.3424], [12.7871, -13.1121, 15.9672], [23.8472, 2.2595, 16.3261], [17.5096, -9.097, 10.644], [2.0755, 0.7301, 13.8013], [4.5661, 3.9822, 14.8308], [8.7653, 5.3067, 10.6284], [6.6388, 0.7541, 13.5448], [8.8472, 4.0336, 14.7861], [24.0601, -1.8906, 10.6303], [8.7668, 7.8716, 13.6981], [10.9013, 11.2396, 14.8376], [10.9482, -1.9018, 10.6428], [8.7357, -6.4801, 13.7016], [10.9335, -3.1519, 14.8519], [13.1407, 5.3071, 10.6303], [11.0167, 0.6994, 13.669], [13.1975, 4.0774, 14.7993], [2.1816, -1.8804, 10.6526], [13.1389, 7.9051, 13.7003], [15.346, 11.3388, 14.8745], [15.321, -1.9096, 10.6311], [13.1336, -6.5435, 13.7106], [15.3227, -3.1899, 14.8512], [17.5053, 5.3116, 10.6257], [15.336, 0.6821, 13.6757], [17.4989, 4.0755, 14.8048], [6.5687, -1.8771, 10.6366], [17.5067, 7.9233, 13.6945], [6.5303, -3.0636, 14.906], [19.6786, -1.9041, 10.6265], [17.5142, -6.5376, 13.7024], [19.6648, -3.181, 14.839], [8.7399, -9.0703, 10.6299], [19.6539, 0.6877, 13.6728], [21.8123, 4.0667, 14.8132], [13.1266, -9.0881, 10.6401], [23.9688, 0.6697, 13.6476], [12.9884, -10.3292, 14.7925]]}}}, {"form": 2, "energy, eV": {"r²SCAN": 0.03, "PBEsol": 0.52, "RPBE": 0.11}, "in r²SCAN": {"parts": [{"part": "Si vacancy", "site's depth under the top": 0.0}], "other atoms far off any site, with that distance": [["Si"], ["Si", 0.94], ["Si"]], "its vibrations' entropy over form 1's, in k": -0.7, "its share of these defects at 300 °C": 0.2}}, {"form": 3, "energy, eV": {"r²SCAN": 0.04, "PBEsol": 0.31, "RPBE": 0.08}, "in r²SCAN": {"parts": [{"part": "Si vacancy", "site's depth under the top": 0.3}, {"part": "Si vacancy", "site's depth under the top": 0.0}, {"part": "Si adatom", "height over the top": 0.08, "straight beneath": "La, 10.0 down", "neighbours": {"Si": "1 at 2.35, 1 at 2.43, 1 at 2.47"}}], "the parts' distances from each other": [6.08, 2.73, 5.02], "its vibrations' entropy over form 1's, in k": -0.9, "its share of these defects at 300 °C": 0.12}}, {"form": 4, "energy, eV": {"r²SCAN": 0.16, "PBEsol": 0.26, "RPBE": 0.23}, "in r²SCAN": {"parts": [{"part": "Si vacancy", "site's depth under the top": 0.0}]}}, {"form": 5, "energy, eV": {"r²SCAN": 0.32, "PBEsol": 0.4, "RPBE": 0.3}, "in r²SCAN": {"parts": [{"part": "Si vacancy", "site's depth under the top": 0.0}, {"part": "Si vacancy", "site's depth under the top": 0.0}, {"part": "Si adatom", "height over the top": 0.24, "straight beneath": "La, 10.1 down", "neighbours": {"Si": "1 at 2.36, 1 at 2.40, 1 at 2.51"}}], "the parts' distances from each other": [4.38, 5.0, 2.74]}}, {"form": 6, "energy, eV": {"PBEsol": 1.0, "RPBE": 0.68}, "in r²SCAN": {"parts": [{"part": "Si vacancy", "site's depth under the top": 0.0}], "other atoms far off any site, with that distance": [["Si", 1.42], ["Si", 1.42]]}}, {"form": 7, "energy, eV": {"r²SCAN": 0.78, "PBEsol": 0.61, "RPBE": 0.64}, "in r²SCAN": {"parts": [{"part": "Si vacancy", "site's depth under the top": 0.0}, {"part": "Si vacancy", "site's depth under the top": 1.0}, {"part": "Si adatom", "height over the top": 0.3, "straight beneath": "La, 10.2 down", "neighbours": {"Si": "1 at 2.48, 1 at 2.51, 1 at 2.57, 1 at 2.59, 1 at 3.01"}}], "the parts' distances from each other": [5.94, 5.02, 6.57]}}, {"form": 8, "energy, eV": {"r²SCAN": 0.99, "PBEsol": 1.06, "RPBE": 0.93}, "in r²SCAN": {"parts": [{"part": "Si vacancy", "site's depth under the top": 0.3}, {"part": "Si vacancy", "site's depth under the top": 1.0}, {"part": "Si adatom", "height over the top": 0.41, "straight beneath": "no atom", "neighbours": {"Si": "1 at 2.38, 1 at 2.40, 1 at 2.50"}}], "the parts' distances from each other": [2.32, 3.19, 3.2]}}, {"form": 9, "energy, eV": {"r²SCAN": 1.45, "PBEsol": 1.23, "RPBE": 1.36}, "in r²SCAN": {"parts": [{"part": "Si vacancy", "site's depth under the top": 1.0}]}}, {"form": 10, "energy, eV": {"r²SCAN": 1.75, "PBEsol": 2.27, "RPBE": 1.63}, "in r²SCAN": {"parts": [{"part": "Si vacancy", "site's depth under the top": 0.3}, {"part": "Si vacancy", "site's depth under the top": 1.0}, {"part": "Si adatom", "height over the top": 0.44, "straight beneath": "no atom", "neighbours": {"Si": "1 at 2.38, 1 at 2.40, 1 at 2.47"}}], "the parts' distances from each other": [2.32, 3.4, 3.39], "other atoms far off any site, with that distance": [["Si", 1.95], ["La", 0.67], ["Si", 0.63], ["La", 0.62]]}}, {"form": 11, "energy, eV": {"r²SCAN": 2.02, "PBEsol": 2.04, "RPBE": 1.88}, "in r²SCAN": {"parts": [{"part": "Si vacancy", "site's depth under the top": 1.0}], "other atoms far off any site, with that distance": [["Si", 1.66]]}}, {"form": 12, "energy, eV": {"r²SCAN": 2.15, "PBEsol": 2.25, "RPBE": 2.03}, "in r²SCAN": {"parts": [{"part": "Si vacancy", "site's depth under the top": 1.0}], "other atoms far off any site, with that distance": [["Si", 1.95], ["La", 0.83]]}}], "hops, with energies likewise": [{"hop": 1, "from form": 4, "to form": 2, "moves": ["Si goes 1.62 Å, from Si's site to off the sites"], "saddle, eV": {"r²SCAN": 0.58, "PBEsol": 0.93, "RPBE": 0.61}}, {"hop": 2, "from form": 5, "to form": 4, "moves": ["Si goes 2.73 Å, from off the sites to Si's site"], "saddle, eV": {"r²SCAN": 0.71, "PBEsol": 0.77, "RPBE": 0.68}}, {"hop": 3, "from form": 6, "to form": 2, "moves": ["Si goes 1.95 Å, from Si's site to off the sites", "Si goes 1.93 Å, from off the sites to Si's site", "Si swings aside and back"], "saddle, eV": {"r²SCAN": 0.81, "PBEsol": 1.1, "RPBE": 0.79}}, {"hop": 4, "from form": 6, "to form": 3, "moves": ["Si goes 2.06 Å, from off the sites to Si's site", "Si goes 1.33 Å"], "saddle, eV": {"r²SCAN": 0.97, "PBEsol": 0.97, "RPBE": 0.86}}, {"hop": 5, "from form": 5, "to form": 5, "moves": ["Si goes 3.03 Å, from off the sites to Si's site", "Si goes 3.03 Å, from Si's site to off the sites"], "r²SCAN Vineyard prefactor from form 1, THz": 10.0}, {"hop": 6, "from form": 9, "to form": 4, "moves": ["Si goes 4.04 Å, from Si's site to Si's site", "Si swings aside and back", "Si swings aside and back"], "saddle, eV": {"r²SCAN": 1.61, "PBEsol": 1.74}}, {"hop": 7, "from form": 8, "to form": 9, "moves": ["Si goes 3.21 Å, from off the sites to Si's site"], "saddle, eV": {"r²SCAN": 2.0, "PBEsol": 1.98, "RPBE": 1.86}, "r²SCAN Vineyard prefactor from form 1, THz": 80.0}, {"hop": 8, "from form": 3, "to form": 10, "moves": ["Si goes 2.71 Å, from Si's site to off the sites"], "saddle, eV": {"r²SCAN": 2.01, "PBEsol": 2.6}, "r²SCAN Vineyard prefactor from form 1, THz": 11.0}, {"hop": 9, "from form": 9, "to form": 7, "moves": ["Si goes 5.03 Å, from Si's site to off the sites"], "saddle, eV": {"r²SCAN": 2.18, "PBEsol": 2.24, "RPBE": 1.99}, "r²SCAN Vineyard prefactor from form 1, THz": 52.0}, {"hop": 10, "from form": 11, "to form": 9, "moves": ["Si goes 1.63 Å, from off the sites to Si's site"], "saddle, eV": {"r²SCAN": 2.2, "PBEsol": 1.99, "RPBE": 2.01}}, {"hop": 11, "from form": 4, "to form": 7, "moves": ["Si goes 6.56 Å, from Si's site to off the sites"], "saddle, eV": {"r²SCAN": 2.22, "RPBE": 2.07}, "r²SCAN Vineyard prefactor from form 1, THz": 100.0}, {"hop": 12, "from form": 8, "to form": 10, "moves": ["Si goes 1.81 Å, from Si's site to off the sites"], "saddle, eV": {"PBEsol": 2.31}, "r²SCAN Vineyard prefactor from form 1, THz": 3.4}, {"hop": 13, "from form": 12, "to form": 11, "moves": ["Si goes 1.46 Å"], "saddle, eV": {"r²SCAN": 2.27, "PBEsol": 2.31, "RPBE": 2.12}}], "directions": {"along [010]": {"the hops in one period of r²SCAN's route, each in some orientation and sense": [5, 2, 2], "limiting hop": {"r²SCAN": 5, "PBEsol": 5, "RPBE": 5}, "form 1 isn't on this route, whose barrier from its own lowest form is, in eV": {"r²SCAN": 1.11, "PBEsol": 1.13, "RPBE": 0.96}, "each method's limiting saddle over the plain Si vacancy on (101), eV": {"r²SCAN": 1.24, "PBEsol": 0.88, "RPBE": 1.07}, "limiting saddle, in r²SCAN": {"moving atoms": [{"element": "Si", "off the straight line": 0.89, "neighbours": {"Si": "1 at 2.22, 1 at 2.42", "La": "1 at 2.96"}}, {"element": "Si", "off the straight line": 0.89, "neighbours": {"Si": "1 at 2.22, 1 at 2.42", "La": "1 at 2.96"}}], "structure": {"elements, in order": "Si48La24Si83La36", "positions": [[4.3764, 1.552, 7.1868], [4.3764, 3.7763, 7.8976], [15.3174, -9.5645, 8.229], [15.3174, -7.3402, 8.9397], [8.7528, 1.552, 7.1868], [8.7528, 3.7763, 7.8976], [6.5646, 4.8135, 8.229], [6.5646, 7.0378, 8.9397], [10.941, 8.741, 7.1868], [10.941, 10.9653, 7.8976], [21.882, -2.3755, 8.229], [21.882, -0.1512, 8.9397], [10.941, -5.637, 7.1868], [10.941, -3.4127, 7.8976], [8.7528, -2.3755, 8.229], [8.7528, -0.1512, 8.9397], [13.1292, 1.552, 7.1868], [13.1292, 3.7763, 7.8976], [10.941, 4.8135, 8.229], [10.941, 7.0378, 8.9397], [15.3174, 8.741, 7.1868], [15.3174, 10.9653, 7.8976], [13.1292, 12.0025, 8.229], [13.1292, 14.2268, 8.9397], [15.3174, -5.637, 7.1868], [15.3174, -3.4127, 7.8976], [13.1292, -2.3755, 8.229], [13.1292, -0.1512, 8.9397], [17.5056, 1.552, 7.1868], [17.5056, 3.7763, 7.8976], [15.3174, 4.8135, 8.229], [15.3174, 7.0378, 8.9397], [6.5646, -5.637, 7.1868], [6.5646, -3.4127, 7.8976], [4.3764, -2.3755, 8.229], [4.3764, -0.1512, 8.9397], [19.6938, -5.637, 7.1868], [19.6938, -3.4127, 7.8976], [17.5056, -2.3755, 8.229], [17.5056, -0.1512, 8.9397], [21.882, 1.552, 7.1868], [21.882, 3.7763, 7.8976], [19.6938, 4.8135, 8.229], [19.6938, 7.0378, 8.9397], [13.1292, -12.826, 7.1868], [13.1292, -10.6017, 7.8976], [10.941, -9.5645, 8.229], [10.941, -7.3402, 8.9397], [17.5056, -7.7863, 6.5], [2.1882, 1.9981, 9.6265], [8.7528, 6.5917, 6.5], [6.5646, 1.9981, 9.6265], [24.0701, -0.5973, 6.5], [8.7528, 9.1871, 9.6265], [10.941, -0.5973, 6.5], [8.7528, -5.1909, 9.6265], [13.1292, 6.5917, 6.5], [10.941, 1.9981, 9.6265], [2.1882, -0.5973, 6.5], [13.1292, 9.1871, 9.6265], [15.3174, -0.5973, 6.5], [13.1292, -5.1909, 9.6265], [17.5056, 6.5917, 6.5], [15.3174, 1.9981, 9.6265], [6.5646, -0.5973, 6.5], [17.5056, 9.1871, 9.6265], [19.6938, -0.5973, 6.5], [17.5056, -5.1909, 9.6265], [8.7528, -7.7863, 6.5], [19.6938, 1.9981, 9.6265], [13.1292, -7.7863, 6.5], [24.0701, 1.9981, 9.6265], [4.3763, 0.3219, 11.3374], [4.3765, 2.5139, 12.0866], [15.278, -10.8907, 12.3902], [15.2911, -8.676, 13.0246], [15.3006, -8.315, 15.3801], [3.264, 1.2566, 16.3784], [8.7805, 0.2951, 11.3159], [8.819, 2.5181, 12.0297], [6.6041, 3.4874, 12.3903], [6.5909, 5.702, 13.0246], [6.5813, 6.063, 15.3801], [9.178, 1.2494, 15.9829], [5.4889, 1.2565, 16.3785], [10.9469, 7.491, 11.3099], [10.9388, 9.7062, 12.0581], [21.8589, -3.6995, 12.3619], [21.8114, -1.4719, 12.9954], [21.8005, -1.0423, 15.3299], [10.9441, 8.3707, 16.1086], [8.7256, 9.4137, 16.3661], [10.935, -6.887, 11.3098], [10.9431, -4.6717, 12.058], [8.7589, -3.6446, 12.3698], [8.8217, -1.4275, 13.0533], [8.9156, -0.9753, 15.3815], [10.9377, -6.0072, 16.1085], [8.7567, -4.8645, 16.3499], [13.1686, 0.2869, 11.2927], [13.1815, 2.517, 12.0226], [11.0035, 3.5222, 12.3554], [10.9868, 5.7474, 13.0035], [11.0031, 6.1814, 15.3463], [13.3307, 1.1464, 16.0756], [11.2273, 2.2427, 16.3209], [15.3229, 7.5399, 11.3153], [15.3316, 9.7656, 12.1032], [13.123, 10.7334, 12.3698], [13.0602, 12.9505, 13.0533], [12.9666, 13.4029, 15.3816], [15.3199, 8.4583, 16.0588], [13.1251, 9.5134, 16.3501], [15.3204, -6.9244, 11.3237], [15.3271, -4.7116, 12.0556], [13.1522, -3.6995, 12.3619], [13.1996, -1.4719, 12.9954], [13.2105, -1.0423, 15.3299], [15.3215, -6.0982, 16.1029], [13.1564, -4.9644, 16.366], [17.5056, 0.2893, 11.3001], [17.5055, 2.5213, 12.0291], [15.3446, 3.5505, 12.3534], [15.3377, 5.7889, 12.9957], [15.3476, 6.2433, 15.3351], [17.5055, 1.1546, 16.0789], [15.4112, 2.2981, 16.361], [6.559, -6.8381, 11.3153], [6.5503, -4.6124, 12.1033], [4.3764, -3.5512, 12.4166], [4.3764, -1.3035, 13.129], [4.3763, -0.7379, 15.5748], [6.5618, -5.9195, 16.0588], [17.5054, 9.544, 16.3444], [19.6908, -6.9244, 11.3237], [19.684, -4.7116, 12.0556], [17.5056, -3.7034, 12.3722], [17.5055, -1.4717, 13.0016], [17.5055, -1.0421, 15.335], [19.6896, -6.0982, 16.103], [17.5055, -5.0012, 16.3735], [21.8425, 0.287, 11.2927], [21.8296, 2.517, 12.0227], [19.6665, 3.5505, 12.3534], [19.6734, 5.7889, 12.9957], [19.6634, 6.2433, 15.3352], [21.6804, 1.1465, 16.0756], [19.5998, 2.2982, 16.361], [13.1014, -14.0828, 11.3159], [13.0631, -11.8598, 12.0297], [10.8785, -10.8559, 12.3554], [10.8951, -8.6307, 13.0035], [10.8788, -8.1966, 15.3463], [12.7041, -13.1285, 15.9831], [23.7838, 2.2427, 16.3208], [17.5056, -9.1031, 10.6418], [2.0054, 0.753, 13.7493], [4.3764, 3.9735, 14.8003], [8.7641, 5.2936, 10.6338], [6.7477, 0.7531, 13.7491], [8.9132, 4.0221, 14.8083], [24.0499, -1.8978, 10.6261], [8.7638, 7.8419, 13.7052], [10.8732, 11.2181, 14.8362], [10.9612, -1.8978, 10.626], [8.7408, -6.4702, 13.6993], [11.0088, -3.16, 14.8361], [13.1434, 5.3105, 10.6297], [11.071, 0.6672, 13.6324], [13.2148, 4.0704, 14.8097], [2.1843, -1.8679, 10.655], [13.1411, 7.9078, 13.6994], [15.3081, 11.3501, 14.9098], [15.3343, -1.9129, 10.6249], [13.1181, -6.5361, 13.705], [15.3509, -3.2079, 14.8438], [17.5055, 5.322, 10.6243], [15.3611, 0.6865, 13.661], [17.5055, 4.083, 14.8014], [6.5685, -1.8679, 10.6551], [17.5055, 7.9434, 13.6946], [6.5735, -3.0275, 14.91], [19.6768, -1.9129, 10.6249], [17.5056, -6.563, 13.7068], [19.6602, -3.2079, 14.8439], [8.7386, -9.0675, 10.6298], [19.65, 0.6865, 13.661], [21.7963, 4.0704, 14.8098], [13.1178, -9.0844, 10.6339], [23.9402, 0.6671, 13.6325], [12.9686, -10.3559, 14.8083]]}}}, "across [010]": {"the hops in one period of r²SCAN's route, each in some orientation and sense": [12, 8, 4, 3, 1, 6, 7], "limiting hop": {"r²SCAN": 12, "PBEsol": 11, "RPBE": 8}, "each method's limiting saddle over the plain Si vacancy on (101), eV": {"r²SCAN": 2.11, "PBEsol": 1.83, "RPBE": 1.81}, "limiting saddle, in r²SCAN": {"moving atoms": [{"element": "Si", "off the straight line": 0.15, "neighbours": {"Si": "1 at 2.55, 1 at 3.07, 1 at 3.22", "La": "1 at 2.83, 1 at 2.87, 1 at 2.91"}, "Bader charge": -0.58}], "structure": {"elements, in order": "Si48La24Si83La36", "positions": [[4.3764, 1.552, 7.1868], [4.3764, 3.7763, 7.8976], [15.3174, -9.5645, 8.229], [15.3174, -7.3402, 8.9397], [8.7528, 1.552, 7.1868], [8.7528, 3.7763, 7.8976], [6.5646, 4.8135, 8.229], [6.5646, 7.0378, 8.9397], [10.941, 8.741, 7.1868], [10.941, 10.9653, 7.8976], [21.882, -2.3755, 8.229], [21.882, -0.1512, 8.9397], [10.941, -5.637, 7.1868], [10.941, -3.4127, 7.8976], [8.7528, -2.3755, 8.229], [8.7528, -0.1512, 8.9397], [13.1292, 1.552, 7.1868], [13.1292, 3.7763, 7.8976], [10.941, 4.8135, 8.229], [10.941, 7.0378, 8.9397], [15.3174, 8.741, 7.1868], [15.3174, 10.9653, 7.8976], [13.1292, 12.0025, 8.229], [13.1292, 14.2268, 8.9397], [15.3174, -5.637, 7.1868], [15.3174, -3.4127, 7.8976], [13.1292, -2.3755, 8.229], [13.1292, -0.1512, 8.9397], [17.5056, 1.552, 7.1868], [17.5056, 3.7763, 7.8976], [15.3174, 4.8135, 8.229], [15.3174, 7.0378, 8.9397], [6.5646, -5.637, 7.1868], [6.5646, -3.4127, 7.8976], [4.3764, -2.3755, 8.229], [4.3764, -0.1512, 8.9397], [19.6938, -5.637, 7.1868], [19.6938, -3.4127, 7.8976], [17.5056, -2.3755, 8.229], [17.5056, -0.1512, 8.9397], [21.882, 1.552, 7.1868], [21.882, 3.7763, 7.8976], [19.6938, 4.8135, 8.229], [19.6938, 7.0378, 8.9397], [13.1292, -12.826, 7.1868], [13.1292, -10.6017, 7.8976], [10.941, -9.5645, 8.229], [10.941, -7.3402, 8.9397], [17.5056, -7.7863, 6.5], [2.1882, 1.9981, 9.6265], [8.7528, 6.5917, 6.5], [6.5646, 1.9981, 9.6265], [24.0701, -0.5973, 6.5], [8.7528, 9.1871, 9.6265], [10.941, -0.5973, 6.5], [8.7528, -5.1909, 9.6265], [13.1292, 6.5917, 6.5], [10.941, 1.9981, 9.6265], [2.1882, -0.5973, 6.5], [13.1292, 9.1871, 9.6265], [15.3174, -0.5973, 6.5], [13.1292, -5.1909, 9.6265], [17.5056, 6.5917, 6.5], [15.3174, 1.9981, 9.6265], [6.5646, -0.5973, 6.5], [17.5056, 9.1871, 9.6265], [19.6938, -0.5973, 6.5], [17.5056, -5.1909, 9.6265], [8.7528, -7.7863, 6.5], [19.6938, 1.9981, 9.6265], [13.1292, -7.7863, 6.5], [24.0701, 1.9981, 9.6265], [4.3835, 0.2361, 11.3691], [4.3765, 2.4313, 12.1623], [15.3122, -10.9043, 12.3808], [15.3297, -8.6832, 13.0187], [15.3309, -8.2885, 15.357], [6.9614, 2.0655, 16.3854], [8.7987, 0.3219, 11.2853], [8.7815, 2.5182, 12.049], [6.5597, 3.4845, 12.3673], [6.5263, 5.6926, 13.0221], [6.5014, 6.0703, 15.3633], [9.1825, 1.2982, 16.2155], [7.3414, -0.2432, 16.8173], [10.9082, 7.4895, 11.2861], [10.8815, 9.6995, 12.0298], [21.8317, -3.6634, 12.358], [21.8213, -1.4314, 12.9985], [21.7922, -0.9891, 15.3371], [10.6982, 8.3239, 16.0854], [8.5902, 9.4339, 16.3803], [10.9652, -6.8836, 11.2865], [11.0021, -4.6643, 12.0183], [8.8357, -3.6445, 12.3519], [8.9146, -1.3958, 12.9595], [9.1247, -0.8461, 15.3198], [11.1008, -6.0156, 16.0606], [8.998, -4.8948, 16.3233], [13.1743, 0.3145, 11.2963], [13.1756, 2.5452, 12.0304], [10.9694, 3.5461, 12.3211], [10.892, 5.7567, 12.9803], [10.9043, 6.1581, 15.3162], [13.3104, 1.1928, 16.1273], [11.2395, 2.3916, 16.5026], [15.316, 7.5206, 11.33], [15.3111, 9.7392, 12.0904], [13.0526, 10.7166, 12.3387], [12.9962, 12.9452, 13.0043], [12.9579, 13.4537, 15.3363], [14.8841, 8.4241, 16.0463], [12.7976, 9.4048, 16.3477], [15.3332, -6.9253, 11.3082], [15.3353, -4.7, 12.0305], [13.1837, -3.652, 12.354], [13.2127, -1.4219, 12.9977], [13.2276, -0.9834, 15.3388], [15.3631, -6.0785, 16.0835], [13.2499, -4.9272, 16.3601], [17.5058, 0.3229, 11.3036], [17.5102, 2.5537, 12.0569], [15.3401, 3.5779, 12.357], [15.2738, 5.7988, 13.0357], [15.256, 6.2523, 15.3887], [17.5251, 1.2179, 16.0711], [15.4017, 2.3591, 16.377], [6.5542, -6.849, 11.3262], [6.6047, -4.6335, 12.0859], [4.4257, -3.6854, 12.7492], [4.4078, -1.4437, 13.3274], [1.7969, 2.2699, 16.2597], [6.8563, -5.8208, 15.9561], [17.6113, 10.3823, 15.2831], [19.6667, -6.9218, 11.3124], [19.6695, -4.6965, 12.0365], [17.5021, -3.6632, 12.3588], [17.5087, -1.4291, 12.9963], [17.5075, -0.9853, 15.3354], [19.6159, -6.09, 16.0812], [17.4962, -4.9447, 16.3732], [21.8536, 0.3147, 11.3026], [21.8421, 2.5425, 12.0431], [19.6761, 3.5881, 12.3581], [19.7081, 5.8139, 13.0342], [19.7289, 6.3305, 15.3882], [21.7731, 1.2064, 16.0866], [19.6527, 2.3588, 16.3475], [13.0977, -14.0808, 11.3065], [13.1105, -11.8758, 12.0531], [10.903, -10.8398, 12.3289], [10.9556, -8.6176, 12.9757], [10.921, -8.1865, 15.3178], [12.8662, -13.109, 16.1286], [23.8695, 2.3683, 16.3869], [17.5013, -9.1314, 10.6494], [2.0638, 0.6579, 13.7191], [4.3103, 3.8676, 14.9917], [8.733, 5.2878, 10.6242], [6.7381, 0.6869, 13.6749], [8.7944, 4.038, 14.7948], [24.0326, -1.8883, 10.6198], [8.6812, 7.8581, 13.6686], [10.8036, 11.2357, 14.8189], [10.9905, -1.8846, 10.6192], [8.8345, -6.463, 13.643], [11.1029, -3.1353, 14.7998], [13.1268, 5.3133, 10.6236], [11.087, 0.7704, 13.6731], [13.1474, 4.0835, 14.7977], [2.1798, -1.8915, 10.6861], [13.0182, 7.8824, 13.6425], [14.8853, 11.2087, 14.9123], [15.3359, -1.8938, 10.6236], [13.1786, -6.5193, 13.6702], [15.3644, -3.1578, 14.8135], [17.506, 5.3281, 10.6441], [15.3626, 0.7364, 13.6783], [17.5111, 4.1401, 14.8472], [6.5855, -1.8867, 10.6778], [17.4764, 7.8868, 13.7854], [7.0883, -2.9449, 14.9818], [19.6792, -1.8927, 10.6254], [17.4922, -6.5409, 13.6823], [19.6436, -3.158, 14.8184], [8.7443, -9.0608, 10.622], [19.6644, 0.7281, 13.672], [21.8352, 4.1098, 14.8074], [13.137, -9.09, 10.6244], [23.9755, 0.7289, 13.6855], [13.0199, -10.2916, 14.7653]]}}}}, "in a cell of 80 sites, which isn't used": {"effective formation energy, eV": {"PBEsol": -0.59, "RPBE": -0.85}, "migration barrier, eV": {"along [010]": {"PBEsol": 1.71, "RPBE": 1.42}, "across [010]": {"PBEsol": 2.57}}}, "for reference, copper's vacancy on (111), calculated alike": {"migration barrier, eV": {"r²SCAN": 0.74, "PBEsol": 0.75, "RPBE": 0.63}, "activation energy, with its formation, eV": {"r²SCAN": 1.61, "PBEsol": 1.68, "RPBE": 1.35}}, "doubts": ["In r²SCAN the Si vacancy on (101) forms for under 0.15 eV, so in equilibrium this face wouldn't stay as it was cut.", "Some of these results are doubtful; see the notes after them."], "notes_on_the_results": {"doubts": ["On the potential it also had a lower form that was too wide, deep or tangled to be followed.", "That may come from the cell, or from a form or route that one search missed.", "The search found other magnetic states, lower by up to 0.03 eV in r²SCAN. Their energies are used, but their structures weren't relaxed again. r²SCAN tends to overstate metals' magnetism.", "We chose this cut among ideal ones. ", "In r²SCAN the La adatom on (101) forms for under 0.15 eV, so in equilibrium this face wouldn't stay as it was cut.", "In r²SCAN the Si adatom on (101) forms for under 0.15 eV, so in equilibrium this face wouldn't stay as it was cut."]}, "run_times": ["r²SCAN relaxation of the crystal, and its stresses in each functional, in the DFT code (6 atoms): 198 s on 16 vCPUs (AMD EPYC).", "r²SCAN relaxation of the clean face in the DFT code (16 atoms): 16 s on 16 vCPUs (AMD EPYC).", "r²SCAN relaxation, 43 runs (79 to 192 atoms): 10 to 28 s each on one H100.", "r²SCAN single point, with a search for lower electronic states, in the DFT code, 62 runs (79 to 192 atoms): 17 to 71 s each on one H100.", "PBEsol single point, with a search for lower electronic states, in the DFT code, 62 runs (79 to 192 atoms): 13 to 27 s each on one H100.", "RPBE single point, with a search for lower electronic states, in the DFT code, 62 runs (79 to 192 atoms): 14 to 31 s each on one H100.", "r²SCAN vibrations in the DFT code, 3 runs (80 to 192 atoms): 47 to 122 s each on one H100.", "search for forms and paths on a learned potential, 3 runs (79 to 191 atoms): 2,713 to 11,703 s each on 16 vCPUs (AMD EPYC, Intel Xeon).", "r²SCAN single points on proposed structures in the DFT code, 19 runs (79 to 191 atoms): 13 to 39 s each on one H100.", "r²SCAN climbing-image elastic band in the DFT code, 56 runs (79 to 191 atoms): 21 to 85 s each on one H100.", "r²SCAN vibrations, for some of the atoms, in the DFT code, 44 runs (79 to 191 atoms): 71 to 264 s each on one H100.", "search for forms and paths on a learned potential (127 atoms): 2,612 s on 32 vCPUs (AMD EPYC).", "r²SCAN single points on proposed structures in the DFT code, 5 runs (191 atoms): 449 to 1,268 s each on 16 vCPUs (AMD EPYC, AMD EPYC 9755, Intel Xeon)."]}